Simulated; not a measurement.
{"formula": "BaO", "space_group": "Fm-3m", "property": "the optical frequencies, with the atoms that move in each", "method": {"name": "lattice dynamics at Γ, starting from the crystal as relaxed in r²SCANh", "program": "our DFT code", "run_in": "r²SCANh", "as_run": ["Our DFT code calculated the vibrations at Γ by perturbation theory in r²SCANh, for the relaxed crystal."], "in_general": "The harmonic frequencies at the zone centre of the primitive cell are calculated in the ground state's own method and magnetic order, for a metal or an insulator. They leave out the longitudinal shift, anharmonicity and the rest of the zone, so they can't show that a crystal is stable. Against 15 or more crystals' measurements, r²SCAN's and HSE06's highest frequency was typically 2 or 3% off, more if soft. Our DFT code gives the force constants, or VASP the forces on displaced atoms, from which our own scripts take them. The scripts impose the crystal's symmetry and the acoustic sum rule, and find the modes."}, "notes": ["Our DFT code calculated the vibrations at Γ by perturbation theory in r²SCANh, for the relaxed crystal."], "values": {"lowest_optical_vibration_at_Γ_in_cm⁻¹": 110, "highest_vibration_at_Γ_without_the_longitudinal_shift_in_cm⁻¹": 110}, "structure": {"cell": {"a": 5.535}, "sites": [["Ba", "4a", 0, 0, 0], ["O", "4b", 0.5, 0.5, 0.5]], "relaxed_in": "r²SCANh", "starting_structure": "a measured one from the Crystallography Open Database"}, "notes_on_the_results": {"notes": ["Optical vibrations at Γ in cm⁻¹: 110 (×3). Its kinetic energy is 90% O and 10% Ba. In a polar crystal these are the transverse frequencies.", "Each element's frequency in cm⁻¹, if one of its atoms moved in every primitive cell, all in step, with the other atoms held, as a root mean square over sites and directions: Ba 36 and O 104. That leaves out the forces between an atom and its own copies, the nearest 3.9 Å away, so an atom that moved alone could be far faster. The root mean square of all the frequencies at Γ, with the three acoustic ones as zero, is 78 cm⁻¹."]}, "run_times": {"this_calculation": ["Our DFT code, r²SCANh DFPT Γ-point phonons with their ground state (2 atoms, 7×7×7 k-mesh): 21 s on 16 vCPUs (Intel Xeon)."]}}